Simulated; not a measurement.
{"formula": "BiSbF8", "space_group": "P2_1/m", "property": "phonon spectrum", "method": {"name": "harmonic phonons by finite displacements in r²SCAN+rVV10", "program": "Our DFT code for the forces and phonopy 4.13 for the interpolation, with our own scripts for the force constants and sums", "known_error": "In our tests of r²SCAN, 11 of 136 crystals with a measured structure had an imaginary mode, and in 7 crystals whose lowest mode was at 20i to 73i cm⁻¹, VASP's lay within 9 cm⁻¹ of it."}, "notes": ["The force constants are from frozen waves at 8 distinct wavevectors, on a superlattice that is at least 12 Å across.", "The LO–TO splitting is from Born charges and ε∞ found by perturbation theory in our DFT code with r²SCAN.", "The optical frequencies at Γ are without the shift of the longitudinal modes.", "The zone's boundary is listed only where a wave doubles the cell.", "The dispersion's lines are in the reciprocal axes of the conventional cell, and run from Γ up to the wave that doubles the primitive cell. A point with * is interpolated, which is least sure for the lowest branches, and can make a real mode imaginary. At ζ = 0 the longitudinal modes have their shift for that direction.", "A negative frequency is an imaginary one.", "Wavevectors q are in the reciprocal axes of the conventional cell.", "The vibrations are calculated without spin–orbit coupling, which can shift them with such heavy atoms.", "The remaining notes are on the crystal's structure and ground state.", "Without spin–orbit coupling, the gap in r²SCAN+rVV10 of a compound of Pb, Bi or Po can be far wider than the real one, as it is in PbTe and Bi₂Te₃.", "With spin–orbit coupling a gap in r²SCAN+rVV10 is usually too narrow, so it needn't be nearer the real one than the gap without."], "caution": "Some of these results are doubtful; see the notes after them.", "values": {"has_imaginary_modes": null, "highest_frequency_cm-1": 710, "optical_frequencies_at_gamma_cm-1": [46, 55, 66, 71, 71, 74, 84, 88, 91, 97, 100, 105, 109, 139, 147, 148, 159, 162, 163, 191, 193, 201, 203, 207, 208, 219, 241, 253, 254, 257, 267, 270, 272, 274, 286, 296, 300, 306, 310, 311, 320, 328, 393, 394, 413, 523, 527, 545, 586, 611, 616, 623, 632, 634, 636, 686, 688], "highest_longitudinal_frequency_at_gamma_cm-1": 710, "frequencies_at_zone_boundary_cm-1": {"q = (1/2, 0, 0)": [-6, 31, 34, 56, 62, 67, 68, 74, 79, 79, 87, 96, 101, 101, 104, 110, 127, 146, 154, 161, 165, 171, 181, 188, 202, 202, 208, 210, 217, 243, 254, 260, 260, 262, 263, 265, 283, 299, 300, 308, 310, 311, 312, 326, 348, 389, 393, 421, 521, 523, 548, 562, 624, 628, 634, 635, 637, 641, 694, 704], "q = (1/2, 0, 1/2)": [6, 29, 46, 49, 54, 56, 64, 73, 84, 87, 88, 96, 97, 101, 108, 114, 131, 146, 157, 164, 169, 170, 177, 189, 193, 203, 204, 213, 217, 241, 254, 254, 256, 264, 269, 270, 289, 298, 298, 302, 310, 312, 318, 324, 342, 389, 394, 425, 529, 543, 559, 585, 611, 616, 627, 629, 634, 635, 693, 699], "q = (0, 0, 1/2)": [18, 35, 36, 58, 65, 69, 70, 72, 73, 91, 92, 94, 100, 102, 103, 123, 133, 146, 150, 157, 161, 170, 189, 189, 194, 201, 204, 217, 227, 245, 252, 260, 264, 266, 273, 274, 275, 283, 295, 306, 308, 310, 311, 322, 343, 392, 393, 417, 533, 538, 552, 557, 622, 625, 634, 635, 638, 656, 689, 694], "q = (0, 1/2, 0)": [37, 37, 48, 48, 66, 66, 73, 73, 81, 81, 83, 83, 90, 90, 121, 121, 137, 137, 150, 150, 176, 176, 185, 185, 207, 207, 217, 217, 254, 254, 257, 257, 266, 266, 279, 279, 285, 285, 297, 297, 311, 311, 319, 319, 386, 386, 399, 399, 524, 524, 555, 555, 614, 614, 626, 626, 664, 664, 688, 688], "q = (1/2, 1/2, 1/2)": [39, 39, 45, 45, 61, 61, 74, 74, 81, 81, 84, 84, 88, 88, 126, 126, 137, 137, 162, 162, 180, 180, 183, 183, 204, 204, 209, 209, 252, 252, 257, 257, 262, 262, 267, 267, 281, 281, 302, 302, 308, 308, 327, 327, 371, 371, 398, 398, 532, 532, 558, 558, 613, 613, 624, 624, 654, 654, 694, 694], "q = (1/2, 1/2, 0)": [42, 42, 58, 58, 62, 62, 73, 73, 79, 79, 84, 84, 93, 93, 117, 117, 136, 136, 163, 163, 168, 168, 186, 186, 208, 208, 214, 214, 252, 252, 253, 253, 262, 262, 280, 280, 282, 282, 294, 294, 311, 311, 326, 326, 372, 372, 399, 399, 522, 522, 544, 544, 621, 621, 625, 625, 659, 659, 697, 697], "q = (0, 1/2, 1/2)": [43, 43, 57, 57, 62, 62, 70, 70, 84, 84, 88, 88, 94, 94, 127, 127, 136, 136, 150, 150, 180, 180, 188, 188, 204, 204, 210, 210, 250, 250, 257, 257, 265, 265, 276, 276, 284, 284, 300, 300, 310, 310, 323, 323, 372, 372, 397, 397, 534, 534, 545, 545, 621, 621, 623, 623, 664, 664, 691, 691]}, "dispersion_cm-1": {"(ζ, 0, 0)": {"ζ = 0": [0, 0, 0, 46, 55, 66, 71, 74, 74, 84, 88, 91, 100, 105, 105, 109, 141, 147, 148, 159, 163, 164, 191, 193, 201, 203, 207, 209, 219, 241, 253, 257, 264, 267, 272, 274, 286, 295, 300, 306, 306, 310, 311, 320, 343, 393, 394, 422, 523, 529, 545, 587, 616, 622, 632, 634, 636, 640, 688, 705], "ζ = 1/4*": [20, 23, 36, 41, 55, 65, 68, 70, 77, 83, 92, 98, 99, 101, 103, 110, 134, 147, 153, 157, 165, 167, 186, 194, 200, 203, 206, 211, 217, 241, 254, 256, 264, 264, 268, 270, 284, 298, 300, 307, 308, 311, 312, 323, 345, 391, 392, 421, 522, 526, 545, 573, 623, 628, 630, 634, 636, 642, 691, 705], "ζ = 1/2": [-6, 31, 34, 56, 62, 67, 68, 74, 79, 79, 87, 96, 101, 101, 104, 110, 127, 146, 154, 161, 165, 171, 181, 188, 202, 202, 208, 210, 217, 243, 254, 260, 260, 262, 263, 265, 283, 299, 300, 308, 310, 311, 312, 326, 348, 389, 393, 421, 521, 523, 548, 562, 624, 628, 634, 635, 637, 641, 694, 704]}, "(0, ζ, 0)": {"ζ = 0": [0, 0, 0, 46, 55, 67, 71, 71, 84, 88, 91, 97, 97, 100, 105, 109, 139, 147, 148, 159, 162, 163, 191, 201, 203, 207, 208, 219, 241, 250, 254, 255, 267, 270, 272, 274, 286, 295, 296, 300, 310, 311, 315, 328, 374, 393, 394, 413, 523, 527, 545, 586, 611, 616, 623, 632, 636, 674, 686, 688], "ζ = 1/4*": [20, 22, 38, 49, 57, 67, 68, 80, 82, 85, 86, 87, 92, 99, 111, 119, 133, 145, 146, 157, 166, 173, 186, 194, 207, 208, 212, 219, 244, 254, 254, 261, 264, 268, 272, 277, 286, 292, 298, 300, 309, 310, 315, 327, 379, 391, 393, 409, 523, 526, 547, 572, 612, 616, 624, 630, 648, 672, 687, 688], "ζ = 1/2": [37, 37, 48, 48, 66, 66, 73, 73, 81, 81, 83, 83, 90, 90, 121, 121, 137, 137, 150, 150, 176, 176, 185, 185, 207, 207, 217, 217, 254, 254, 257, 257, 266, 266, 279, 279, 285, 285, 297, 297, 311, 311, 319, 319, 386, 386, 399, 399, 524, 524, 555, 555, 614, 614, 626, 626, 664, 664, 688, 688]}, "(0, 0, ζ)": {"ζ = 0": [0, 0, 0, 46, 55, 66, 71, 74, 75, 84, 88, 91, 100, 104, 105, 109, 147, 147, 148, 159, 163, 174, 191, 193, 201, 203, 207, 208, 230, 241, 253, 257, 263, 267, 272, 274, 282, 286, 300, 302, 306, 310, 311, 320, 342, 393, 394, 417, 523, 537, 545, 587, 616, 621, 632, 634, 636, 659, 688, 695], "ζ = 1/4*": [18, 22, 35, 42, 58, 68, 69, 72, 81, 82, 92, 94, 100, 103, 103, 113, 142, 147, 148, 160, 161, 172, 189, 195, 196, 200, 205, 213, 229, 243, 252, 258, 264, 266, 273, 273, 281, 283, 297, 304, 307, 310, 311, 321, 342, 392, 393, 417, 527, 539, 546, 573, 621, 624, 633, 634, 636, 658, 689, 694], "ζ = 1/2": [18, 35, 36, 58, 65, 69, 70, 72, 73, 91, 92, 94, 100, 102, 103, 123, 133, 146, 150, 157, 161, 170, 189, 189, 194, 201, 204, 217, 227, 245, 252, 260, 264, 266, 273, 274, 275, 283, 295, 306, 308, 310, 311, 322, 343, 392, 393, 417, 533, 538, 552, 557, 622, 625, 634, 635, 638, 656, 689, 694]}}, "density_of_states": {"bin_width_cm-1": 40, "percent_of_modes": [3, 11, 11, 7, 8, 7, 12, 11, 3, 4, 2, 0, 0, 6, 1, 7, 3, 3], "percent_imaginary": "<0.1"}, "mean_frequency_cm-1": null, "zero_point_energy_meV_per_atom": null, "vibrational_entropy_J_per_K_mol_atoms": null, "isochoric_heat_capacity_J_per_K_mol_atoms": null}, "structure": {"cell": {"a": 6.265, "b": 6.631, "c": 7.128, "beta": 105.08}, "sites": [["Bi", "2e", 0.0764, 0.25, 0.4198], ["Sb", "2e", 0.6902, 0.25, 0.8118], ["F", "2e", -0.0454, 0.25, 0.7208], ["F", "2e", 0.446, 0.25, -0.0863], ["F", "2e", 0.506, 0.25, 0.5545], ["F", "2e", 0.8831, 0.25, 0.0679], ["F", "4f", 0.1954, 0.5309, 0.6088], ["F", "4f", 0.2868, 0.4659, 0.1986]], "relaxed_in": "r²SCAN+rVV10", "starting_structure": "a guess, made by putting other elements into another crystal's structure, and relaxing or resizing it with learned potentials"}, "ground_state": {"method": "r²SCAN+rVV10", "program": "our DFT code", "energy_above_hull_meV_per_atom": 0, "magnetic_order": "none"}, "notes_on_the_results": {"notes": ["It isn't settled whether any mode is imaginary. The lowest calculated mode is 6i cm⁻¹ at q = (1/2, 0, 0). That mode's stiffness is within the calculation's noise of zero. It has 96% of its kinetic energy on F. F moves furthest.", "The sums over the modes don't count as values, since they need every mode to be real, which is in doubt. With every imaginary mode taken as a real one of the same size, the sums over the zone give a mean frequency of 279 cm⁻¹, a zero-point energy of 51.9 meV per atom, and at 298 K an entropy of 27.0 and a heat capacity of 20.8 J/(K·mol of atoms). The lowest gap in the spectrum runs from 428 to 521 cm⁻¹.", "The remaining notes are on the crystal's structure and ground state.", "The crystal's relaxation moved far from the starting structure.", "An estimate puts this formula's other structure higher. It rests on a stored DFT result in our DFT code's r²SCAN+D4, shifted by a fit to the scale of our DFT code's r²SCAN+rVV10. Only the shift depends on a structure that a learned potential relaxed."]}, "run_times": {"this_property": ["Our DFT code, r²SCAN+rVV10 single point (20 atoms, 48 k-points): 18 s on 4 vCPUs (AMD EPYC).", "Our DFT code, r²SCAN+rVV10 single point, 150 runs: from 8 s (20 atoms, 48 k-points) to 30 s (40 atoms, 24 k-points) on 16 vCPUs (AMD EPYC), summing to 43 min.", "Our DFT code, r²SCAN DFPT permittivity and Born charges with their ground state (20 atoms, 36 k-points, further k-points of its own for the field's response): 15 s on 16 vCPUs (AMD EPYC).", "phonopy, phonon spectrum and thermal properties from given force constants (20 atoms): 5 s on 4 vCPUs (AMD EPYC).", "phonopy, phonon density of states from given force constants (20 atoms): 3 s on 4 vCPUs (AMD EPYC).", "phonopy, phonon dispersion from given force constants (20 atoms): 1 s on 4 vCPUs (AMD EPYC).", "Together these used 12 vCPU-hours."]}}